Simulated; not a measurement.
{"formula": "Ca2Au3Ga4Al", "space_group": "P-4m2", "property": "relaxed structure and formation energy", "method": {"name": "r²SCAN", "program": "our DFT code", "known_error": "On alloys and other crystals with few anions or none in our tests, it missed measured formation enthalpies by 0.05 eV per atom and volumes by 1.5% on average. Its competing phases and elements may have used any of our builds. Put on one zero, their energies agreed within 0.13 meV per atom in nine of ten, but about one magnetic run in fifty ended in another state."}, "notes": ["A learned potential took the relaxation's first steps, and DFT finished it. No distortion of lower symmetry was looked for, except any that an order of spins or orbitals brings, so the crystal may be unstable against one.", "The values with spin–orbit coupling rest on a further run, with no atom moved. All the others leave it out. In our tests on six compounds, our DFT code and VASP differed by 0.01 eV per atom on average in the coupling's effect on the formation energy.", "The hull is built from a list of measured and predicted phases of these elements, in the same method. Most of those were relaxed by a learned potential and then loosely by DFT, which in a few left the potential's cell as it was.", "In our tests the cohesive energies of 22 transition metals missed by 0.4 eV per atom on average, and a compound carries its elements' errors in proportion.", "The states at the Fermi level are averaged over about 0.1 eV.", "A label such as Au1 counts that element's sites, in the structure's order.", "The formation energy is relative to fcc Ca, fcc Au, α-Ga and fcc Al.", "Our list of phases has no other structure of this formula, so none was compared."], "values": {"formation_energy_eV_per_atom": -0.587, "energy_above_hull_meV_per_atom": 21, "cohesive_energy_eV_per_atom": 3.53, "band_gap_eV": 0.0, "states_at_fermi_level_per_eV_per_atom": 0.39, "unenhanced_sommerfeld_coefficient_mJ_per_K2_per_mol_of_atoms": 0.92, "density_g_per_cm3": 8.16, "volume_Å3_per_atom": 19.87, "magnetic_order": "none", "formation_energy_with_spin_orbit_eV_per_atom": -0.606, "band_gap_with_spin_orbit_eV": 0.0, "states_at_fermi_level_with_spin_orbit_per_eV_per_atom": 0.39, "dimensions_of_bonding": 3, "is_polar": false, "nearest_neighbours_Å": {"Au–Ga": 2.52, "Ga–Al": 2.62, "Ca–Ga": 3.21}, "neighbours": {"Ca": "8 Ga (4 at 3.21 and 4 at 3.54 Å), 6 Au (4 at 3.22 and 2 at 3.51 Å) and 2 Al at 3.51 Å", "Au1": "4 Ga at 2.62 Å, 4 Al at 2.96 Å and 4 Ca at 3.51 Å [distorted cuboctahedron]", "Au2": "5 Ga (1 at 2.52 and 4 at 2.62 Å) and 4 Ca at 3.22 Å", "Ga1 and Ga2": "4 Au at 2.62 Å, 4 Ga at 2.96 Å and 4 Ca at 3.54 Å [distorted cuboctahedron]", "Ga3": "3 Au (1 at 2.52 and 2 at 2.62 Å), 2 Al at 2.62 Å and 4 Ca at 3.21 Å", "Al": "4 Ga at 2.62 Å, 4 Au at 2.96 Å and 4 Ca at 3.51 Å [distorted cuboctahedron]"}, "lowest_mixture_of_other_formulas": [{"formula": "CaAuGa3", "space_group": "Cmcm", "share_of_atoms": 0.5, "formation_energy_eV_per_atom": -0.56, "structure_is_by_analogy": true}, {"formula": "CaAu2GaAl", "space_group": "P4/nmm", "share_of_atoms": 0.5, "formation_energy_eV_per_atom": -0.657, "structure_is_from": "OQMD"}], "energy_above_that_mixture_meV_per_atom": 21}, "structure": {"cell": {"a": 4.184, "c": 11.35}, "sites": [["Ca", "2g", 0, 0.5, 0.2485], ["Au", "1a", 0, 0, 0], ["Au", "2g", 0, 0.5, 0.6389], ["Ga", "1c", 0.5, 0.5, 0.5], ["Ga", "1d", 0, 0, 0.5], ["Ga", "2g", 0, 0.5, 0.8608], ["Al", "1b", 0.5, 0.5, 0]], "relaxed_in": "r²SCAN", "before_relaxation": {"source": "a calculated one from the Alexandria database", "space_group": "P-4m2", "cell": {"a": 4.228, "c": 11.473}, "sites": [["Ca", "2g", 0, 0.5, 0.2478], ["Au", "1a", 0, 0, 0], ["Au", "2g", 0, 0.5, 0.6392], ["Ga", "1c", 0.5, 0.5, 0.5], ["Ga", "1d", 0, 0, 0.5], ["Ga", "2g", 0, 0.5, 0.861], ["Al", "1b", 0.5, 0.5, 0]]}}, "notes_on_the_results": {"notes": ["No lower state came from starting with parallel or opposed spins."]}, "run_times": {"relaxation_and_ground_state": ["The learned potential PET-MAD, first guess at the structure, which DFT may not use (10 atoms): 9 s on 4 vCPUs (Intel Xeon).", "Our DFT code, r²SCAN single point, 12 runs (10 atoms): from 9 s (243 k-points, light settings) to 32 s (243 k-points, spin-polarised, light settings) on 4 vCPUs (AMD EPYC), summing to 3.7 min.", "Our DFT code, r²SCAN single point, 2 runs (20 atoms, spin-polarised, light settings): 19 s (98 k-points) and 28 s (108 k-points) on 16 vCPUs (AMD EPYC).", "Our DFT code, r²SCAN relaxation (10 atoms, 196 k-points, 4 steps): 9 s on 16 vCPUs (AMD EPYC).", "Our DFT code, r²SCAN single point with band energies (10 atoms, 256 k-points, bands at 121 k-points): 13 s on 16 vCPUs (AMD EPYC).", "Our DFT code, r²SCAN single point with density of states (10 atoms, 147 k-points, 1,176-point k-mesh for the density of states): 14 s on 16 vCPUs (AMD EPYC).", "Our DFT code, r²SCAN+SOC single point with density of states (10 atoms, 147 k-points, 1,176-point k-mesh for the density of states): 48 s on 16 vCPUs (AMD EPYC).", "Together these used 50 vCPU-minutes."]}}